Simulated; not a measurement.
{"formula": "LiTiF5", "space_group": "C2/c", "property": "point defect", "of": {"defect": "Li on Ti's site"}, "method": {"name": "r²SCAN supercell at one k-point, searched from several starting structures in PBEsol, corrected for its size, and set against HSE06's band edges", "program": "VASP 6.6.1, with our DFT code for the band edges and the permittivity, and pydefect 0.10.1 for the correction"}, "notes": ["Charges from +3 to −3 were calculated, in a supercell of 70 atoms whose images lie 10.1 Å apart. There, at one mean-value k-point, away from Γ, VASP relaxed 26 defect structures with PBEsol, and then, with r²SCAN, the best at each charge that the defect held. A relaxation stops, often at its first step in the second functional, once it is predicted to gain under 4 meV more in the first or 8 meV in the second, and that gain is counted. One that runs out of steps may have up to 50 meV left. The size correction (after Kumagai and Oba) uses a static permittivity of 5 to 26 by axis.", "Each charge's spin was chosen at a k-point that splits degenerate levels, and in PBEsol unless another came close there, so a higher one may be the true one. This Li has no valence electron left to give once the defect's charge is −3, so at +1 the further holes are on the host's atoms. Only the nearest neighbours are listed, so longer bonds may be left out.", "The remaining notes are on the crystal's structure and ground state.", "The gap of a halide in r²SCAN is typically 25 to 35% too narrow, by our tests."], "caution": "Some of these results are doubtful; see the notes after them.", "structure": {"cell": {"a": 8.129, "b": 6.733, "c": 7.559, "beta": 118.66}, "sites": [["Li", "4e", 0, 0.4414, 0.25], ["Ti", "4a", 0, 0, 0], ["F", "4e", 0, 0.9296, 0.25], ["F", "8f", 0.0299, 0.2632, 0.4564], ["F", "8f", 0.2445, 0.4653, 0.861]], "relaxed_in": "r²SCAN", "starting_structure": "a calculated one from the Alexandria database"}, "values": {"stable_charges": null, "transition_levels": null, "formation_energy_with_fermi_level_at_valence_band_top_eV": null, "formation_energy_with_fermi_level_in_mid_gap_eV": null}, "ground_state": {"method": "r²SCAN", "program": "our DFT code", "energy_above_hull_meV_per_atom": 12, "magnetic_order": "none"}, "notes_on_the_results": {"notes": ["The band edges are HSE06's, by our DFT code, 6.4 eV apart. Aligned by the mean electrostatic potential, HSE06's valence-band top lies 1.05 eV below r²SCAN's, and its conduction-band bottom 0.63 eV above r²SCAN's, whose gap is 4.69 eV with the supercell's settings. Unless it is said below, a deep level stays put while those edges move, so its depth changes by that edge's shift.", "The defect's levels aren't settled, since at a charge of 0 and −1 a run didn't finish or didn't settle, and at a charge of +3, +1 and −3 the whole cell rearranged. Started from the same rearrangement, the perfect supercell gains nothing that matters in PBEsol, so the rearrangement is the defect's own, and reaches too far for this cell.", "The study goes on without counting those runs of the defect, so none of the numbers below is settled. That leaves no calculated state at a charge of +3 and 0, though one there may be stable. It may lie far lower, so any formation energy below may be far too high, and any charge beyond those that were calculated is a guess. As the Fermi level rises through the gap, the defect's charge goes from +1 to −1, then −2, then −3. (+1/−1) isn't settled: at a charge of 0, a state that holds its hole may be missing. Whatever that state's energy, the charges +1 and −1 cross 2.08 eV above the valence-band top and 4.29 eV below the conduction-band bottom, so the acceptor level is at least that deep. The charge of +1 may not be stable at all, since the state at a charge of 0 may lie lower. (−1/−2) lies 3.53 eV above the valence-band top and 2.84 eV below the conduction-band bottom. (−2/−3) lies 4.34 eV above the valence-band top and 2.04 eV below the conduction-band bottom.", "At a charge of −3, it has 4 F at 1.84 to 2.15 Å, where Ti had 6 F at 1.84 to 1.95 Å (of which 2 F are now 2.26 to 2.81 Å away), and lies 0.3 Å off the site, and one Li atom has moved 0.9 Å towards the defect's site. At a charge of −2, with one unpaired electron and 98% of the atoms' spin on four F, it has 6 F at 1.86 to 2.26 Å, where Ti had 6 F at 1.84 to 1.95 Å, and 2 Li atoms have moved 1.0 to 1.1 Å towards the defect's site. At a charge of −1, with two unpaired electrons and 98% of the atoms' spin on four F, it has 6 F at 1.87 to 2.06 Å, where Ti had 6 F at 1.84 to 1.95 Å. At a charge of +1, it has 5 F at 1.85 to 2.26 Å, where Ti had 6 F at 1.84 to 1.95 Å (of which 1 F is now 2.34 Å away), and 2 F atoms have moved 1.9 Å off their sites, and two F have formed a bond of 1.46 Å.", "Formation energy, not settled: 3.96 eV with the Fermi level in mid-gap (2.98 eV at the valence-band top and −4.11 eV at the conduction-band bottom), under the conditions of growth that favour the defect most, with chemical potentials, counted from the elements at 0 K, of −5.64 eV for Li and −13.75 eV for Ti, in equilibrium with F₂ gas at 1000 K and 1 bar, solid TiF₄ from the Materials Project and solid Li₂TiF₆ from the Materials Project. Under the conditions that favour it least, it costs 6.34 eV more. Where the energy is below zero, the defect would form until it had moved the Fermi level. These energies put the crystal 12 meV per atom above its competing phases of other formulas, which is within the functional's error, so it is taken as level with them, which narrows the chemical potentials' range or fixes them.", "At a charge of −2 the defect can capture a hole from the valence-band top, which frees 3.53 eV. Its luminescence isn't settled, since its levels aren't, so these numbers are only for information. The atoms then move, by 6.8 amu^½ Å in mass-weighted distance, and give 1.78 eV to phonons, so the emission peaks at 1.75 eV. Of that relaxation, 0.68 eV is the correction for the cell's size, mostly for the ions' polarisation beyond it. The motion and its forces are only those within the cell. By the forces that set off that motion, the phonons' mean energy is 33 meV, and so the Huang–Rhys factor is 55. That makes the band 0.57 eV wide at half its height in the cold, and 0.76 eV at 300 K. The two states' parabolas cross 0.43 eV up, which is the classical barrier to capture without light. Any error in HSE06's gap passes into these energies.", "At a charge of +3, +1, 0, −1 and −3 at least one starting structure didn't settle, or rearranged the whole cell, and is left out. The spin isn't settled, since with no unpaired electrons the charge of −1 lies only about 0.14 eV higher than with two. Not every starting structure settled in the search for a distortion that traps a hole at a charge of −3, so a lower state at a charge of −2 may have been missed.", "These further numbers aren't settled. Another state at a charge of −3 isn't counted, since the whole cell rearranged. If it is counted, then by r²SCAN's own states, at +1, −1, −2 and −3, (−2/−3) lies 2.74 eV below the conduction-band bottom. At a charge of −2 the search for a trapped hole found one that is bound by 5.16 eV, but its level reached the gap's other edge, where this method can't follow it."], "on_the_method": {"known_error": "This sort of defect wasn't checked systematically, but donors' levels deeper than 0.1 eV were 0.4 eV from measured ones on average, and anion vacancies' 0.6 eV; formation energies were 0.5 eV off for Schottky and Frenkel pairs, nearly all in halides, and a like calculation of neutral oxygen vacancies was 0.8 eV off."}}, "run_times": {"this_property": ["Our DFT code, r²SCAN single point (14 atoms, 63 k-points): 12 s on 4 vCPUs (Intel Xeon).", "Our DFT code, HSE06 single point with band energies (14 atoms, 32 k-points, bands at 1 k-point): 27 s on 16 vCPUs (Intel Xeon).", "Our DFT code, r²SCAN single point with band energies (14 atoms, 128 k-points, bands at 4 k-points): 10 s on 4 vCPUs (Intel Xeon).", "Our DFT code, r²SCAN DFPT Γ-point phonons, permittivity and Born charges with their ground state (14 atoms, 63 k-points, further k-points of its own for the field's response): 40 s on 16 vCPUs (Intel Xeon).", "pydefect, finite-size charge corrections, 45 runs: 2 to 6 s each on 4 vCPUs, summing to 2.1 min.", "Its runs, timed or not, include those on the perfect crystal, and any on an element, but not those behind its hull of competing phases."]}}